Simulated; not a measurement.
{"capacitor": "A film of polar (Pca2₁) Hf₀.₅Zr₀.₅O₂ (111), 8 cation planes thick, at the polar bulk's lattice, between Ir(111) electrodes", "model": "It's a periodic stack at 0 K, which starts as one domain with abrupt, coherent interfaces, though the search may move their outermost anions. One slab of the electrode joins the film's top to the next image's bottom, which shorts the capacitor. The cell's area is 45.3 Å², each plane has 4 of the film's cations, and the electrodes are strained onto it. The alloy is one ordered arrangement, with the same composition in every layer, so its gap can differ from a random alloy's. Unless a change is named, the film starts stoichiometric, with each face ending in a whole plane of O, one for each outermost cation. Its polar axis is at about 55° to its normal. Polarisation is counted from the cubic fluorite's, with every O kept between its two planes of cations.", "method": "Plane-wave PAW DFT in VASP 6.6.1 at 520 eV, with 4 irreducible k-points, Gaussian smearing of 0.15 eV and no spin. For each face the learned potential PET-MAD proposed structures, from a basin-hopping search of the registry and the outermost atoms' places, at one orientation of the electrode. Where it found several low ones, they were ranked by three DFT steps each, in a film of 4 cation planes whose middle was held as in the bulk. The whole stack's atoms and its third cell vector were then relaxed in r²SCAN+rVV10, with PET-MAD proposing the steps. Every other method is a single point on that structure. A barrier is the distance from the Fermi level to the film's band edge, extrapolated to its outermost cations along the straight line of the electrostatic potential at its middle's atoms, whose slope is the field. In a polar (001) fluorite that line is fitted with a tail from each face, which falls to 31% a plane, so its field is the one that the middle would have without the faces' distortions. r²SCAN+rVV10's edges are those of a crystal that repeats the film's middle, on a Γ-centred mesh and without spin–orbit coupling. Each other method's edges are those, moved by its difference from r²SCAN+rVV10 in the bulk. r²SCAN+rVV10, PBEsol, LDA and RPBE, whose gaps are too small, are each self-consistent in the whole stack, as is TASK, whose gap is wider. The values with HSE06's edges keep r²SCAN+rVV10's potential and Fermi level in the stack. The polarisation is the Berry phase of the crystal that repeats the middle, and the displacement field adds the electrons' response to the film's field, by PBEsol's optical permittivity. A layer's offset is null where it lacks a fifth or more of the bulk's anions. A contact is a pair within 1.2 times the sum of its covalent radii, and isn't a bond where anions lie between two metals.", "known_errors": "These ideal interfaces miss our marks against measured ones, which are rough, oxidised and full of defects. Our 52 barriers with HSE06's edges are a mean of 0.6 eV (28%) off, counting three that we couldn't calculate as wholly wrong, and their changes between electrodes 0.47 eV (94%), with 71% of signs right. In GaN the Fermi level always came out too near the valence band, by up to 1.2 eV. In our own tests, HSE06 in the whole stack differed from its edges alone by a mean of 0.15 eV, and by up to 0.7 (25%). An electrode twice as thick moved two stacks' barriers by up to 0.07 eV (3%), and Quantum ESPRESSO matched VASP's PBEsol barriers to a mean of 0.01 eV (under 1%). The barriers' changes on switching also miss our mark. Eight are a mean of 0.7 eV (130%) from measured ones, which is worse than guessing no change. SrRuO₃'s screening length on BaTiO₃ is 2.1 and 3.4 times two measured ones. An electrode twice as thick moved two stacks' changes by 0.05 eV (14 and 10%). Faces of nearly the same energy can have very different barriers, and the search can miss a lower one. Between HfO₂, Hf₀.₅Zr₀.₅O₂ and ZrO₂ on one electrode, beyond the usual shift between those films, 30% of the barriers differed by over 0.25 eV (14% of their mean), and the worst by 2.5 eV, which can reverse the change on switching. So such a difference may come from the face that was found, and not from the film or electrode.", "numerical_checks": "The relaxation took 5 DFT points, and left a largest force of 0.017 eV/Å. A single point with spin ended with no moment over 0.05 µB. A finer k-mesh moves PBEsol's barriers by up to 0.006 eV (0.1% of its gap), and the voltage across the film from 0.121 to 0.125 V (by 3%).", "the_film's_bulk": {"lattice": "stress-free", "atoms_in_its_cell": 12, "that_cell's_r²SCAN+rVV10_edges_A": [5.245, 5.035, 5.057], "angles_deg": [90.0, 90.0, 90.0], "gaps_eV": {"r²SCAN+rVV10": 4.59, "PBEsol": 4.03, "LDA": 3.97, "RPBE": 4.14, "TASK": 5.33, "HSE06": 5.75}, "the_polar_phase's_r²SCAN+rVV10_polarisation_across_the_film_uC_per_cm2": 31.9, "its_PBEsol_optical_permittivity": 5.31}, "the_electrodes": {"crystal": "fcc Ir", "face": "Ir(111)", "r²SCAN+rVV10_bulk_a_b_c_A": [3.847, 3.847, 3.847], "principal_strains_to_fit_the_film_percent": [1.8, -0.8], "atomic_planes": 5, "atoms_in_its_first_plane": {"Ir": 7}}, "on_switching": {"about": "The downward state is the upward one inverted. Each polarity has its own lowest interfaces, so these include any change in their bonding or registry, which a real electrode may not follow. The effective screening length is ε₀ times the barrier's change over the displacement field's, and is negative where that bonding outweighs the imperfect screening.", "either_electrode": {"electron_barrier_with_the_polarisation_pointing_away_less_towards_it_eV": {"r²SCAN+rVV10": -0.14, "PBEsol": -0.12, "LDA": -0.12, "RPBE": -0.13, "TASK": -0.14, "the_methods_agree_in_sign": "yes", "PBEsol_on_a_finer_k-mesh": -0.12}, "r²SCAN+rVV10_effective_screening_length_A": -0.018}}, "polarised_upwards": {"outcome": "It stays polar, with 104% of the bulk's polarisation across its middle.", "between_the_outermost_cation_planes_A": 20.62, "barriers_at_the_bottom_and_top_eV": {"HSE06's edges on r²SCAN+rVV10's line-up": {"for_electrons": [2.58, 2.72], "for_holes": [3.16, 3.02]}, "r²SCAN+rVV10": {"for_electrons": [2.16, 2.3], "for_holes": [2.42, 2.28]}, "PBEsol": {"for_electrons": [1.86, 1.98], "for_holes": [2.16, 2.04]}, "LDA": {"for_electrons": [1.8, 1.92], "for_holes": [2.16, 2.04]}, "RPBE": {"for_electrons": [1.94, 2.07], "for_holes": [2.19, 2.06]}, "TASK": {"for_electrons": [2.58, 2.72], "for_holes": [2.73, 2.59]}, "PBEsol_on_a_finer_k-mesh": {"for_electrons": [1.86, 1.98], "for_holes": [2.15, 2.03]}}, "upward_field_in_the_film_MV_per_cm": {"r²SCAN+rVV10": 0.7, "PBEsol": 0.6, "LDA": 0.6, "RPBE": 0.6, "TASK": 0.7}, "r²SCAN+rVV10_in_the_middle": {"upward_polarisation_of_its_structure_at_no_field_uC_per_cm2": 33.2, "upward_displacement_field_uC_per_cm2": 33.6, "strain_across_the_film_percent": 0.0}, "r²SCAN+rVV10_cation_planes_from_the_bottom": {"height_A": [0.0, 2.95, 5.9, 8.85, 11.8, 14.75, 17.7, 20.62], "cations'_offset_above_their_layer's_anions_A": [0.13, 0.18, 0.17, 0.17, 0.17, 0.17, 0.17, 0.23], "that_offset_in_the_bulk_A": [0.17, 0.17, 0.17, 0.17, 0.17, 0.17, 0.17, 0.17], "states_at_the_Fermi_level_per_eV_and_cation": [0.053, 0.0031, 0.00017, 1.1e-05, 9.8e-06, 0.0002, 0.0041, 0.073], "nearest_phase_of_each_layer": ["polar upwards", "polar upwards", "polar upwards", "polar upwards", "polar upwards", "polar upwards", "polar upwards", "polar upwards, but distorted"], "cations'_mean_Bader_charge_e": [2.6, 2.67, 2.67, 2.67, 2.67, 2.67, 2.67, 2.55]}, "r²SCAN+rVV10_interfaces": {"bottom": {"outermost_cations_to_the_electrode's_first_plane_A": 2.95, "that_plane's_buckling_A": 0.16, "outermost_non-metals'_heights_beyond_those_cations_A": {"O": [0.42, 0.77, 0.87, 1.01]}, "contacts_from_the_film_to_the_electrode": [{"pair": "O–Ir", "per_nm2": 8.8, "shortest_and_mean_A": [1.98, 2.14]}, {"pair": "Hf–Ir", "per_nm2": 15.5, "shortest_and_mean_A": [2.99, 3.45]}, {"pair": "Zr–Ir", "per_nm2": 13.3, "shortest_and_mean_A": [3.06, 3.39]}], "Bader_charge_of_the_electrode's_nearer_half_e_per_nm2": 0.7, "outermost_non-metals'_mean_Bader_charges_e": {"O": -1.21}, "search": "PET-MAD relaxed 192 structures, and DFT tried 2. In J/m² over the chosen one they had 0.00, 0.03 in r²SCAN+rVV10, roughly, and 0.00, 0.07 on PET-MAD."}, "top": {"outermost_cations_to_the_electrode's_first_plane_A": 2.77, "that_plane's_buckling_A": 0.18, "outermost_non-metals'_heights_beyond_those_cations_A": {"O": [-0.31, 0.62, 0.73, 0.78]}, "contacts_from_the_film_to_the_electrode": [{"pair": "O–Ir", "per_nm2": 6.6, "shortest_and_mean_A": [2.03, 2.08]}, {"pair": "Zr–Ir", "per_nm2": 15.5, "shortest_and_mean_A": [2.88, 3.31]}, {"pair": "Hf–Ir", "per_nm2": 13.3, "shortest_and_mean_A": [2.95, 3.28]}], "Bader_charge_of_the_electrode's_nearer_half_e_per_nm2": -1.37, "outermost_non-metals'_mean_Bader_charges_e": {"O": -1.24}, "search": "PET-MAD relaxed 192 structures, and DFT tried 3. In J/m² over the chosen one they had 0.00, 0.08, 0.00 in r²SCAN+rVV10, roughly, and 0.00, 0.04, 0.06 on PET-MAD."}}, "r²SCAN+rVV10_structure": {"formula": "O64Hf16Zr16Ir35", "cell_A": [[-3.486, 6.227, 0.0], [-7.27, 0.0, 0.0], [0.709, -3.581, 35.157]], "only_these_atoms_are_printed": "those from 0.7 Å inside the outermost cations' planes to 3.7 Å outside", "atoms_x_y_z_A": "Ir -6.44 0.17 -3.02; Ir -5.85 2.79 -2.99; Ir -7.91 4.58 -2.99; Ir -3.87 1.03 -2.97; Ir -1.22 1.89 -2.92; Ir -3.29 3.71 -2.88; Ir -5.33 5.46 -2.87; O -7.91 4.49 -1.01; O -1.08 1.65 -0.87; O -3.32 4.15 -0.77; O -5.50 5.35 -0.51; O -5.65 1.17 -0.42; Hf -3.54 6.19 -0.18; Zr -5.20 3.17 -0.03; Zr -7.40 6.23 -0.02; Hf -8.97 3.24 0.22; O -3.44 2.01 0.55; O -8.51 3.51 20.06; O -4.85 1.56 20.32; Hf -2.97 2.30 20.49; Zr -6.72 2.29 20.65; Hf -4.59 5.63 20.65; Zr -8.04 5.53 20.71; O -6.18 4.38 21.25; O -9.96 5.96 21.35; O -1.29 1.39 21.41; Ir -5.59 4.78 23.28; Ir -3.53 3.01 23.36; Ir -10.16 5.71 23.39; Ir -4.11 0.39 23.41; Ir -1.48 1.29 23.43; Ir -8.18 3.93 23.45; Ir -6.12 2.16 23.47"}}, "run_times": ["r²SCAN+rVV10 relaxation of the film's bulk crystal in VASP (12 atoms): 830 s on 32 vCPUs (AMD EPYC).", "r²SCAN+rVV10, PBEsol, LDA, RPBE, TASK band edges of the film's bulk crystal in VASP (12 atoms): 117 s on 32 vCPUs (AMD EPYC).", "HSE06 band edges of the film's bulk crystal in VASP (12 atoms): 3,415 s on 32 vCPUs (AMD EPYC).", "r²SCAN+rVV10 Berry phases and PBEsol optical permittivity of the film's bulk crystal in VASP (12 atoms): 938 s on 32 vCPUs (AMD EPYC).", "r²SCAN+rVV10 relaxation of an electrode's bulk crystal in VASP (4 atoms): 359 s on 16 vCPUs (AMD EPYC).", "search for an interface's structure with the learned potential PET-MAD, 2 runs (71 atoms): 267 to 488 s each on 32 vCPUs (AMD EPYC, Intel Xeon).", "first relaxation of a capacitor with the learned potential PET-MAD, 5 runs (83 to 131 atoms): 11 to 22 s each on 8 vCPUs (AMD EPYC, Intel Xeon).", "r²SCAN+rVV10 relaxation of a capacitor in VASP, with steps from PET-MAD, 5 runs (83 to 131 atoms): 1,301 to 3,726 s each on 32 vCPUs (AMD EPYC, Intel Xeon).", "r²SCAN+rVV10 single point of a capacitor in VASP, with Bader charges by critic2 (131 atoms): 1,783 s on 32 vCPUs (AMD EPYC).", "PBEsol, LDA, RPBE single points of a capacitor in VASP (131 atoms): 2,463 s on 32 vCPUs (Intel Xeon).", "PBEsol single point of a capacitor in VASP (131 atoms): 1,286 s on 32 vCPUs (AMD EPYC).", "r²SCAN+rVV10 single point of a capacitor with spin in VASP (131 atoms): 3,042 s on 32 vCPUs (AMD EPYC).", "TASK single point of a capacitor in VASP (131 atoms): 1,207 s on 32 vCPUs (AMD EPYC).", "r²SCAN+rVV10 band edges and Berry phase of a crystal that repeats the film's middle in VASP (12 atoms): 87 s on 32 vCPUs (Intel Xeon)."]}